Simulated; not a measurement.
{"step": "CH3OH* + Cl* → CH3O* + HCl*", "face": "W(110)", "about": "Part of a network of reactions for the thermal atomic layer deposition of W on itself. The slab was cut from the crystal at rev-vdW-DF2's lattice (a = 3.172 Å), and is 6.7 Å thick, with its lowest 50% of atoms held. In rev-vdW-DF2's tests of this slab with Cl, CO and an adatom, a finer k-mesh than the energies' moved an energy of adsorption by up to 0.04 eV (2.1%), a wider cell (where the site was the same) by 0.010 eV (0.5%), and more held layers by 0.02 eV (0.8%), where the percentages are of those energies' mean size.", "method": "Plane-wave PAW DFT in our DFT code. rev-vdW-DF2 made the structures and vibrations, from starts that learned potentials proposed, and r²SCAN+rVV10, optB88-vdW and RPBE are single points on those structures. optB88-vdW is close kin to rev-vdW-DF2, so their agreement shows little, and RPBE has no dispersion, so it binds large fragments too weakly. A star marks what is adsorbed. Each fragment is alone in its cell on a clean face, where a film that grows is crowded and rough. Energies are electronic, with no zero-point energy unless they say so. The slab is W64, with its lowest 32 atoms held, in a cell of 1.14 nm² by 25 Å, with a dipole correction. Its k-mesh is 3×3 for structures and 3×3 for energies, which are extrapolated from a Gaussian smearing of 0.2 eV. Each energy had a search for lower electronic states. rev-vdW-DF2's also tested for a magnet, and the other methods have spin only where it found one. Wavenumbers are with the slab held still, so by the reduced mass the stretch of a bond to one of its atoms is too low, by up to about half where that atom is much the lighter. Reactants and products are each at their lowest found, and apart, from runs that aren't among those timed here. Atoms count as bonded within 1.22 times the sum of their covalent radii plus 0.1 Å, and hollows of different stacking aren't told apart.", "search": "The learned potential PET-MAD began 18 scans and 40 guesses with the bonds half made, and refined the lowest, which it also tried at 24 other places. Another learned potential climbed from 32 copies of the lowest tops. DFT tried 2 of the lowest paths, and a lower one may exist. Moves between sites and conformers are taken to be faster than the step. One calculator jumped between all these structures, which is the likely cause of any warning on its trajectory's energy.", "known_errors": ["Against 15 barriers of small molecules on Ru, Rh, Ir and NiAl, derived from measurements (three are those of functionals that match molecular beams, one of them RPBE), the mean absolute error was 0.41 eV (46% of the mean size) in rev-vdW-DF2, 0.50 (55%) in r²SCAN+rVV10, 0.35 (39%) in optB88-vdW and 0.16 (18%) in RPBE. On average rev-vdW-DF2 put the 7 from the gas 0.56 eV (77%) too low, the 5 splittings on the surface 0.29 eV (31%) too low and the 3 recombinations 0.28 eV (22%) too high. In rev-vdW-DF2, 29 differences between them of over 0.2 eV (0.87 on average) were 58% off, and 86% had the right sign. So rev-vdW-DF2 missed our pass mark (0.2 eV and 25%, with differences under 50% off and 85% right in sign). RPBE met it. Trends between faces are barely tested. No measured case had a halogen, a precursor or a large ligand, or was on Mo or a silicide.", "A random 162 steps were searched again on PET-MAD alone, about three times as hard and from another seed. In rev-vdW-DF2 its top was over 0.1 eV lower (about 14% of a typical barrier) in 24, and that much higher in 11. Only 10 of the lower ones were converged saddles that lead to the products, and those were at most 0.5 eV lower.", "As a test of the program alone, VASP made r²SCAN+rVV10 single points on the same structures for 1099 steps of smaller fragments without spin. Its barriers differed from our DFT code's by a mean 0.004 eV (0.6% of their mean size), and by at most 0.03."], "outcome": "The top is a saddle that was converged on DFT's forces, with a negative curvature along its mode. DFT relaxations from its two sides gave the structures before and after it. Those could stop at 0.05 eV/Å, so either may be a shelf and no true minimum.", "top_above_the_reactants_eV": {"rev-vdW-DF2": 1.39, "r²SCAN+rVV10": 1.58, "optB88-vdW": 1.31, "RPBE": 1.24, "range": "0.34 eV, 25% of their mean size (0.27 eV without RPBE)"}, "reaction_energy_eV": {"rev-vdW-DF2": 0.89, "r²SCAN+rVV10": 0.97, "optB88-vdW": 0.86, "RPBE": 0.96, "range": "0.11 eV, 12% of their mean size (0.11 eV without RPBE)", "signs": "agree"}, "rates": {"about": "By transition-state theory, at kT/h over the highest in free energy of the top and the two sides, with no tunnelling, diffusion or count of equivalent paths. Where two fragments meet, a constant is per site, and is to be multiplied by both coverages. The adsorbate's atoms vibrate harmonically on a rigid slab, with imaginary modes and those under 50 cm⁻¹ raised to that, which understates the entropy of what is loosely bound.", "°C": [200, 300, 400], "forward": {"rev-vdW-DF2_zero_point_change_to_the_top_eV": -0.15, "rev-vdW-DF2_prefactor_over_the_top_at_300_°C_per_s": "1.4e+14", "log10_rate_constant_per_s": {"rev-vdW-DF2": [0.8, 3.2, 4.9], "r²SCAN+rVV10": [-1.2, 1.5, 3.5], "optB88-vdW": [1.6, 3.9, 5.5], "RPBE": [2.4, 4.6, 6.1], "range": [3.6, 3.1, 2.6], "range_without_RPBE": [2.8, 2.4, 2.0]}}, "backward": {"rev-vdW-DF2_zero_point_change_to_the_top_eV": -0.03, "rev-vdW-DF2_prefactor_over_the_top_at_300_°C_per_s": "3.2e+13", "log10_rate_constant_per_s": {"rev-vdW-DF2": [8.5, 9.4, 10.1], "r²SCAN+rVV10": [7.3, 8.4, 9.2], "optB88-vdW": [8.9, 9.8, 10.4], "RPBE": [10.9, 11.4, 11.7], "range": [3.6, 3.0, 2.5], "range_without_RPBE": [1.6, 1.4, 1.2]}}}, "in_rev-vdW-DF2": {"apart": {"CH3OH*": "O to 1 W", "Cl*": "Cl to 3 W", "CH3O*": "O to 3 W", "HCl*": "Cl to 1 W"}, "along_the_path": {"before": {"eV_against_the_top_on_the_structures_mesh": -1.15, "parting_O5–H6_Å": 1.0, "forming_H6–Cl7_Å": 2.02, "bonded": "O to 1 W; Cl to 1 W"}, "top": {"eV_against_the_top_on_the_structures_mesh": 0.0, "parting_O5–H6_Å": 3.94, "forming_H6–Cl7_Å": 1.31, "bonded": "O to 1 W; Cl to 1 W"}, "after": {"eV_against_the_top_on_the_structures_mesh": -0.06, "parting_O5–H6_Å": 4.38, "forming_H6–Cl7_Å": 1.31, "bonded": "O to 1 W; Cl to 1 W"}}, "at_the_top": {"bonds_to_the_slab_Å": {"O5–W(s)": [1.88], "Cl7–W(s)": [2.76]}, "own_bonds_Å": {"C1–H2": 1.1, "C1–H3": 1.1, "C1–H4": 1.1, "C1–O5": 1.41, "H6–Cl7": 1.31}, "bader_charge_e": -0.51, "bader_charges_e": {"C1": 0.51, "H2": 0.02, "H3": 0.02, "H4": 0.02, "O5": -1.08, "H6": 0.29, "Cl7": -0.29}, "work_function_eV": {"clean": 5.02, "with_it": 4.29}, "d_band_centre_of_the_bonded_atoms_when_clean_eV": 0.0, "largest_move_of_a_slab_atom_Å": 0.26, "wavenumbers_cm-1": "116i 40 48 64 75 84 104 164 187 288 467 1069 1116 1130 1410 1424 1426 2647 2890 2961 2985", "structure_Å": "C1 0.00 0.00 3.29; H2 0.18 1.07 3.10; H3 0.96 -0.48 3.55; H4 -0.71 -0.12 4.12; O5 -0.53 -0.62 2.14; H6 -3.64 -2.89 2.94; Cl7 -2.40 -3.25 2.80; W(s) -0.54 -0.60 0.25; W(s) -2.40 -3.23 0.04"}}, "run_times": ["a search for a fragment's poses with the learned potential PET-MAD (70 atoms): 102 s on 16 vCPUs (Intel Xeon).", "a search for a step's saddles with the learned potential PET-MAD (71 atoms): 1,300 s on 16 vCPUs (AMD EPYC).", "rev-vdW-DF2 search for a saddle and its ends in our DFT code, with the learned potential PET-MAD choosing the steps, 2 runs (71 atoms): 494 to 4,169 s each on 16 vCPUs (AMD EPYC, Intel Xeon).", "rev-vdW-DF2 relaxation of a slab in our DFT code (64 atoms): 78 s on 16 vCPUs (Intel Xeon).", "rev-vdW-DF2 single point on a slab in our DFT code, with a search for lower electronic states, 3 runs (64 to 71 atoms): 122 to 397 s each on 16 vCPUs (AMD EPYC, Intel Xeon).", "r²SCAN+rVV10 single point on a slab in our DFT code, with a search for lower electronic states, 2 runs (64 to 71 atoms): 151 to 327 s each on 16 vCPUs (AMD EPYC, Intel Xeon).", "optB88-vdW single point on a slab in our DFT code, with a search for lower electronic states, 2 runs (64 to 71 atoms): 45 to 229 s each on 16 vCPUs (AMD EPYC, Intel Xeon).", "RPBE single point on a slab in our DFT code, with a search for lower electronic states, 2 runs (64 to 71 atoms): 29 to 44 s each on 16 vCPUs (AMD EPYC).", "searches for saddles and their ends with a learned potential, and not DFT (71 atoms): 29 s on one shared H100.", "rev-vdW-DF2 force constants of an adsorbate by finite differences in our DFT code, 2 runs (71 atoms): 368 to 861 s each on 16 vCPUs (AMD EPYC, Intel Xeon)."]}